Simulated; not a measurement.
{"property": "local vibrational modes of a defect", "host": "bulk 2H-WSe₂", "formula": "WSe2", "defect": "a vacancy of Se paired with an interstitial H", "symbol": "v_Se–H_i", "charge": "+1", "space_group_of_the_host": "P6_3/mmc", "series": ["Local modes of an interstitial H paired with another defect, in bulk 2H-WSe₂", "Local modes of v_Se–H_i in bulk 2H-WSe₂, by charge", "Local modes of v_Se–H_i(+1) across hosts"], "method": "Every value is calculated by DFT, and not measured, in the plane-wave PAW program VASP 6.6.1, and is in the meta-GGA r²SCAN unless it's under another method's name. The cell has 72 sites, on the measured lattice (Schutte et al., Journal of Solid State Chemistry, 1987, doi:10.1016/0022-4596(87)90057-0), with one mean-value k-point, a cutoff of 500 eV and the PAW files H_GW, Se_GW and W_sv_GW. Its charge has a uniform background, and its forces no correction for that. Each run began with a rough one in PBEsol, from neutral atoms, whose mismatch in charge can set off a BRMIX warning there. The form and spin that it starts from were the lowest at this charge in HSE06, in a search of many sites, shapes and spins in our DFT code, on an earlier build, in which this charge is stable for some Fermi levels. That leaves out states whose carrier spreads into the host's bands. Such a search misses a lower form in about 4% of cases. r²SCAN relaxed that start, and moved the light atom (H#1) by ±0.02 Å along three axes. The other force constants began as the perfect supercell's in r²SCAN, with guessed springs for new bonds. Those that a local mode needs were then calculated, by further moves along it, until at least 95% of it lay along calculated moves. That analysis is by our own code. To compare methods, the screened hybrid HSE06 and the GGAs PBEsol and RPBE were each set to relax the defect in that cell, and to move it there along the highest of those modes, up to three (only the highest of a degenerate set), allowing for a small change in their shape. All keep that one lattice. Each method's own would change its values. There is no dispersion term, spin–orbit coupling, temperature or zero-point expansion of the lattice.", "lab_check": "For modes of H, r²SCAN passed a check against 43 measured lines, mostly stretches, in Si, Ge, III–V and II–VI compounds and oxides. Taking the anharmonic fundamental where one is given, it was 3.3% off on average and 12% at worst, and its changes between defects in one host were 15% off, with the right sign in all 61 that were over 3%. Ten of those stretches have only a harmonic value, which was 5% too high on average. With the same anharmonic shifts, HSE06 was about 4% off (mostly too high), PBEsol 6% (mostly too low) and RPBE 3%. Over both H and heavier atoms, 45 isotope shifts were 4.6% off. Most of the measured lines were read in abstracts, reviews and tables, and no mode in a gap of the host's bands was among them.", "known_error": "In 95 defects in oxides, nitrides and other crystals with wide gaps, a cell of about twice this size changed local modes by 0.5% on average and 2.6% at most, but for one that relaxed otherwise. A 2×2×2 k-mesh changed those of about 120 defects by 0.2% on average and 3% at most. Harder PAW files at 950 eV changed 115 defects' modes by 0.5% on average and 7% at most. Moving every atom changed three defects' by at most 0.2%. A mode near a band's edge can count as local in one cell and not in another, and one can be missed if it's weakly localised, above all in a gap, or if it lies mostly on a displaced neighbour. Under 1,000 cm⁻¹ HSE06's values, which come from its forces, are now and then rough. ", "definitions": "A local mode here lies outside the perfect crystal's phonon bands (over 1% above their top, or in a gap and 2.5% clear of them), and has at least 30% of its kinetic energy on the light atoms and their neighbours. The defect's other atoms may have modes of their own, which are given apart, and only where they were calculated and lie over 2% above the bands. The point group is that of the atoms within about 3 Å of the defect, to 0.05 Å. Modes that it makes degenerate are given as one, at their mean, since the cell's shape and its k-points can split them, and can lower the point group too. Wavenumbers are harmonic unless they're called anharmonic, and are for each element's commonest isotope. Whether a mode shows in infrared absorption or Raman scattering isn't calculated. A light atom's force constants and own wavenumbers are with every other atom held, along its three principal axes, and aren't lines of a spectrum. Its quartiles are those of the wavenumbers among which its kinetic energy along that axis is shared once all atoms move. Inside the host's bands these are rough, since they rest mostly on the perfect crystal's force constants, and are no sharp lines. A small v is a vacancy.", "structure_in_r²SCAN": {"shape": "One H lies between the sites, with 3 W at 2.04 to 2.05 Å. A 3-fold site of Se is empty, 0.77 Å from the H.", "point_group": "C3v", "atoms_Å": {"H#1": "0.000 0.000 0.000", "W#2": "0.013 1.814 -0.938", "W#3": "-1.563 -0.913 -0.944", "W#4": "1.579 -0.906 -0.932"}, "largest_force_left_eV/Å": 0.005}, "electrons_in_r²SCAN": {"net_spin_μB": 0, "least_gap_within_one_spin_at_the_k_point_eV": 0.77, "energies_of_other_net_spins_above_it_unrelaxed_eV": {"2 μB": 0.77}}, "top_of_the_host's_phonon_bands_in_r²SCAN": "313 cm⁻¹, from the force constants of a perfect cell of 120 sites. Those lack the long-range field of the longest longitudinal optical waves, which may lie higher, or in a gap. Without that field a gap among the optical bands can also close, and a mode in it then isn't listed.", "local_modes": [{"r²SCAN_wavenumber_cm⁻¹": 1044, "degeneracy": 1, "lies": "233% above the host's phonon bands", "shares_of_its_kinetic_energy": {"H#1": 1.0}, "moves_for_a_longest_of_1": {"H#1": "0.01 -0.01 1.00"}, "changes_of_bonds_with_those_moves": {"H#1–W#2": 0.47, "H#1–W#3": 0.47, "H#1–W#4": 0.44}, "direction_of_H#1's_move": "1° from the c axis", "isotopes_in_r²SCAN": [{"change": "D in place of H at H#1", "wavenumber_cm⁻¹": 740, "shift_cm⁻¹": -304.3, "ratio_of_H's_to_D's": 1.411}], "by_method_cm⁻¹": {"r²SCAN": 1044, "HSE06": 1048, "PBEsol": 1004, "RPBE": 1018}, "methods'_range_as_%_of_their_mean": 4.3}, {"r²SCAN_wavenumber_cm⁻¹": 815, "degeneracy": 2, "split_in_this_cell_into_cm⁻¹": [821, 810], "lies": "160% above the host's phonon bands", "shares_of_its_kinetic_energy": {"H#1": 1.0}, "isotopes_in_r²SCAN": [{"change": "D in place of H at H#1", "wavenumber_cm⁻¹": 577, "shift_cm⁻¹": -237.7, "ratio_of_H's_to_D's": 1.412}], "by_method_cm⁻¹": {"r²SCAN": 821, "HSE06": 837, "PBEsol": 817, "RPBE": 801}, "methods'_range_as_%_of_their_mean": 4.4}], "light_atoms_in_r²SCAN": [{"atom": "H#1", "neighbours_Å": {"W#2": 2.042, "W#3": 2.042, "W#4": 2.046}, "principal_axes": [{"axis": "0.01 -0.01 1.00", "force_constant_eV/Å²": 4.03, "own_wavenumber_cm⁻¹": 1042, "quartiles_cm⁻¹": [1040, 1040, 1040]}, {"axis": "-0.51 0.86 0.02", "force_constant_eV/Å²": 2.49, "own_wavenumber_cm⁻¹": 820, "quartiles_cm⁻¹": [820, 820, 820]}, {"axis": "0.86 0.51 0.00", "force_constant_eV/Å²": 2.42, "own_wavenumber_cm⁻¹": 809, "quartiles_cm⁻¹": [810, 810, 810]}], "harmonic_zero_point_energy_saved_by_D_meV": 48}], "bonds_by_method_Å": {"mean from H#1 to W#2, W#3 and W#4": {"r²SCAN": 2.043, "HSE06": 2.047, "PBEsol": 2.042, "RPBE": 2.048}}, "host_crystal": {"primitive_cell_Å": ["3.2820 0.0000 0.0000", "-1.6410 2.8423 0.0000", "0.0000 0.0000 12.9600"], "supercell_matrices": {"72 sites": [[-2, 2, 0], [-4, -2, 0], [1, 0, 1]]}}, "run_times": ["r²SCAN relaxation, force constants and local modes, in VASP, in the small cell (72 atoms): 1,061 s on 16 vCPUs (Intel Xeon).", "HSE06 relaxation and displacements, in VASP, in the small cell (72 atoms): 2,796 s on 32 vCPUs (AMD EPYC).", "PBEsol relaxation and displacements, in VASP, in the small cell (72 atoms): 480 s on 16 vCPUs (AMD EPYC).", "RPBE relaxation and displacements, in VASP, in the small cell (72 atoms): 644 s on 16 vCPUs (AMD EPYC).", "r²SCAN single point at another spin, in VASP, in the small cell (72 atoms): 164 s on 32 vCPUs (AMD EPYC)."]}